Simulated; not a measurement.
{"series": "A molecule breaks one of a surface atom's bonds (the etchant: HF; the proton's relay: H₂O; the surface: amorphous Si₃N₄ with 4.3 NH₂ and 4.3 NH per nm²; the site: 3; the atom's end groups at first: F; the kind of bond: one to the solid; the earlier steps' gas: HF)", "what_changes": "the number of earlier steps on that atom", "about": "These values are gathered from the members' own records, and the series may have further members that aren't given here. A pair of members is compared in the methods that have both. The methods disagree on it if two put it in opposite orders, each by more than any stated margin, and it's otherwise too close to tell if one is within that margin. Signs are counted likewise. A percentage is null where the mean size is within the margin. Agreement between methods doesn't show that they're right.", "quantities": [{"quantity": "the barrier from the lowest earlier minimum on the surface to the saddle, in eV"}, {"quantity": "the largest rise on the whole way from the reactants to the products, any desorption included, in eV"}, {"quantity": "the saddle's energy from the gas, in eV"}, {"quantity": "the adsorption energy, in eV", "methods_and_checks": [{"for": ["0, (*N)₃SiF, bond to *N (a back bond)", "1, (*N)₂SiF₂, bond to *N (a back bond)"], "about": "Plane-wave PAW DFT on slabs in VASP 6.6.1, with no zero-point terms. A learned potential proposed the structures, r²SCAN+rVV10 converged them, and any other method is a single point on those. Where 17 saddles from the same search were set against experiments, mostly for small molecules on silicon and metals, r²SCAN+rVV10's energy from the gas was off by 0.38 eV on average (70% of their mean size), and too low in 16. Against seven measured activation energies of eliminations from silanes, halodisilanes and germanes in the gas, r²SCAN+rVV10 with zero-point terms was off by 0.18 eV on average (8%), and missed our mark on the changes between like reactions (0.28 eV off, or about 100% of their mean size). On those molecules ωB97M-V (7%) and CCSD(T) (5%) met our marks. The highest step of one atom's removal didn't predict the measured activation energies of eight whole etches of Si and SiO₂, and missed our mark. Three of those, all by halogens or their atoms, had a stage for which no path to a stable product was found, and the other five were off by 0.8 eV on average (about 80%). These checks, and any counts of repeated searches, are from calculations in our DFT code, another code. The quickest 26 of 28 steps that were searched afresh in both codes had the same sort of outcome, though in one a search found only a part of the path. Their r²SCAN+rVV10 barriers and other energies differed by a mean 0.018 eV (under 2%), and by at most 0.05 eV but for two reaction energies (0.13 and 0.28 eV), whose searches probably found different products. The other 2 weren't compared. RPBE has no dispersion term, so can put a state that dispersion binds, as it does a large adsorbed molecule, far too high. The methods' agreement is therefore also counted without it. A value “on a cluster” is a hybrid's on the slab, corrected to the named method on a cluster that is cut from it, and so isn't independent of that hybrid's."}, {"for": ["2, (*N)SiF₃, bond to *N (a back bond)"], "about": "Plane-wave PAW DFT on slabs in VASP 6.6.1, with no zero-point terms. A learned potential proposed the structures, r²SCAN+rVV10 converged them, and any other method is a single point on those. Where 17 saddles from the same search were set against experiments, mostly for small molecules on silicon and metals, r²SCAN+rVV10's energy from the gas was off by 0.38 eV on average (70% of their mean size), and too low in 16. Against seven measured activation energies of eliminations from silanes, halodisilanes and germanes in the gas, r²SCAN+rVV10 with zero-point terms was off by 0.18 eV on average (8%), and missed our mark on the changes between like reactions (0.28 eV off, or about 100% of their mean size). On those molecules ωB97M-V (7%) and CCSD(T) (5%) met our marks. The highest step of one atom's removal didn't predict the measured activation energies of eight whole etches of Si and SiO₂, and missed our mark. Three of those, all by halogens or their atoms, had a stage for which no path to a stable product was found, and the other five were off by 0.8 eV on average (about 80%). These checks, and any counts of repeated searches, are from calculations in our DFT code, another code. The quickest 26 of 28 steps that were searched afresh in both codes had the same sort of outcome, though in one a search found only a part of the path. Their r²SCAN+rVV10 barriers and other energies differed by a mean 0.018 eV (under 2%), and by at most 0.05 eV but for two reaction energies (0.13 and 0.28 eV), whose searches probably found different products. The other 2 weren't compared. RPBE has no dispersion term, so can put a state that dispersion binds, as it does a large adsorbed molecule, far too high. The methods' agreement is therefore also counted without it."}], "agreement": {"margin": 0.03, "all methods but CCSD(T) on a cluster and RPBE and ωB97M-V on a cluster": {"on_each_pair's_order": {"agree": 3, "disagree": 0}}, "all methods": {"on_each_pair's_order": {"agree": 2, "disagree": 0, "too_close_to_tell": 1}}, "HSE06-D3(BJ) against r²SCAN+rVV10": {"on_each_pair's_order": {"agree": 3, "disagree": 0}, "mean_difference": 0.117, "mean_absolute_difference_as_percent_of_the_mean_size": 7.9}, "rev-vdW-DF2 against r²SCAN+rVV10": {"on_each_pair's_order": {"agree": 3, "disagree": 0}, "mean_difference": 0.0833, "mean_absolute_difference_as_percent_of_the_mean_size": 5.6}, "RPBE against r²SCAN+rVV10": {"on_each_pair's_order": {"agree": 2, "disagree": 0, "too_close_to_tell": 1}, "mean_difference": 0.823, "mean_absolute_difference_as_percent_of_the_mean_size": 55.5}, "ωB97M-V on a cluster against r²SCAN+rVV10": {"on_each_pair's_order": {"agree": 1, "disagree": 0}, "mean_difference": 0.21, "mean_absolute_difference_as_percent_of_the_mean_size": 14.2}}}, {"quantity": "the reaction energy, in eV", "methods_and_checks": [{"for": ["0, (*N)₃SiF, bond to *N (a back bond)", "1, (*N)₂SiF₂, bond to *N (a back bond)"], "about": "Plane-wave PAW DFT on slabs in VASP 6.6.1, with no zero-point terms. A learned potential proposed the structures, r²SCAN+rVV10 converged them, and any other method is a single point on those. Where 17 saddles from the same search were set against experiments, mostly for small molecules on silicon and metals, r²SCAN+rVV10's energy from the gas was off by 0.38 eV on average (70% of their mean size), and too low in 16. Against seven measured activation energies of eliminations from silanes, halodisilanes and germanes in the gas, r²SCAN+rVV10 with zero-point terms was off by 0.18 eV on average (8%), and missed our mark on the changes between like reactions (0.28 eV off, or about 100% of their mean size). On those molecules ωB97M-V (7%) and CCSD(T) (5%) met our marks. The highest step of one atom's removal didn't predict the measured activation energies of eight whole etches of Si and SiO₂, and missed our mark. Three of those, all by halogens or their atoms, had a stage for which no path to a stable product was found, and the other five were off by 0.8 eV on average (about 80%). These checks, and any counts of repeated searches, are from calculations in our DFT code, another code. The quickest 26 of 28 steps that were searched afresh in both codes had the same sort of outcome, though in one a search found only a part of the path. Their r²SCAN+rVV10 barriers and other energies differed by a mean 0.018 eV (under 2%), and by at most 0.05 eV but for two reaction energies (0.13 and 0.28 eV), whose searches probably found different products. The other 2 weren't compared. RPBE has no dispersion term, so can put a state that dispersion binds, as it does a large adsorbed molecule, far too high. The methods' agreement is therefore also counted without it. A value “on a cluster” is a hybrid's on the slab, corrected to the named method on a cluster that is cut from it, and so isn't independent of that hybrid's."}, {"for": ["2, (*N)SiF₃, bond to *N (a back bond)"], "about": "Plane-wave PAW DFT on slabs in VASP 6.6.1, with no zero-point terms. A learned potential proposed the structures, r²SCAN+rVV10 converged them, and any other method is a single point on those. Where 17 saddles from the same search were set against experiments, mostly for small molecules on silicon and metals, r²SCAN+rVV10's energy from the gas was off by 0.38 eV on average (70% of their mean size), and too low in 16. Against seven measured activation energies of eliminations from silanes, halodisilanes and germanes in the gas, r²SCAN+rVV10 with zero-point terms was off by 0.18 eV on average (8%), and missed our mark on the changes between like reactions (0.28 eV off, or about 100% of their mean size). On those molecules ωB97M-V (7%) and CCSD(T) (5%) met our marks. The highest step of one atom's removal didn't predict the measured activation energies of eight whole etches of Si and SiO₂, and missed our mark. Three of those, all by halogens or their atoms, had a stage for which no path to a stable product was found, and the other five were off by 0.8 eV on average (about 80%). These checks, and any counts of repeated searches, are from calculations in our DFT code, another code. The quickest 26 of 28 steps that were searched afresh in both codes had the same sort of outcome, though in one a search found only a part of the path. Their r²SCAN+rVV10 barriers and other energies differed by a mean 0.018 eV (under 2%), and by at most 0.05 eV but for two reaction energies (0.13 and 0.28 eV), whose searches probably found different products. The other 2 weren't compared. RPBE has no dispersion term, so can put a state that dispersion binds, as it does a large adsorbed molecule, far too high. The methods' agreement is therefore also counted without it."}], "agreement": {"margin": 0.03, "all methods but CCSD(T) on a cluster and RPBE and ωB97M-V on a cluster": {"on_each_pair's_order": {"agree": 3, "disagree": 0}}, "all methods": {"on_each_pair's_order": {"agree": 2, "disagree": 1}}, "HSE06-D3(BJ) against r²SCAN+rVV10": {"on_each_pair's_order": {"agree": 3, "disagree": 0}, "mean_difference": 0.167, "mean_absolute_difference_as_percent_of_the_mean_size": 15.8}, "rev-vdW-DF2 against r²SCAN+rVV10": {"on_each_pair's_order": {"agree": 3, "disagree": 0}, "mean_difference": 0.143, "mean_absolute_difference_as_percent_of_the_mean_size": 13.6}, "RPBE against r²SCAN+rVV10": {"on_each_pair's_order": {"agree": 2, "disagree": 1}, "mean_difference": 0.107, "mean_absolute_difference_as_percent_of_the_mean_size": 48.1}}}]}